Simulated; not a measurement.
{"formula": "CaLaNS", "space_group": "R3m", "property": "second-order optical susceptibility", "method": {"name": "r²SCAN perturbation theory to third order, for the electrons at low frequency with the ions held", "program": "The DFT code, with our own scripts for the figures over directions", "known_error": "In our tests on 17 crystals with gaps over 1.5 eV in r²SCAN, a main entry was typically 15% from the one measured with infrared light and at worst 3 times it, in NaNO₂, and small entries were far rougher."}, "notes": ["The response has local fields but no excitons, and keeps r²SCAN's own gap, which is about 2.3 eV on its k-mesh, though a mesh can miss the band edges.", "d is half of χ⁽²⁾, in Voigt's notation with x along a and z along c. Symmetry, and Kleinman's at low frequency, gives the entries that aren't listed, and all change sign in the inverted crystal.", "A powder's d is Kurtz and Perry's root mean square over orientations, which ignores phase matching. The largest d is a size, without its sign.", "The remaining notes are on the crystal's structure and ground state.", "The gap in r²SCAN is typically 20 to 30% too narrow, by our tests."], "structure": {"cell": {"a": 3.855, "c": 19.351}, "sites": [["Ca", "3a", 0, 0, 0], ["La", "3a", 0, 0, 0.4754], ["N", "3a", 0, 0, 0.7494], ["S", "3a", 0, 0, 0.2471]], "relaxed_in": "r²SCAN", "starting_structure": "a calculated one from the Alexandria database"}, "values": {"powder_d_pm_per_V": 8.85, "largest_d_with_pump_and_harmonic_polarised_alike_pm_per_V": 13.3, "light_polarised_for_that_d": "at θ = 65° from z and φ = 30° from x", "d_pm_per_V": {"d22": 8.59, "d31": -6.49, "d33": -1.41}, "refractive_indices_for_light_polarised": {"across c": 2.526, "along c": 2.406}, "miller_ratio_pm_per_V": 0.063}, "ground_state": {"method": "r²SCAN", "program": "dft", "energy_above_hull_meV_per_atom": 65, "magnetic_order": "none"}, "notes_on_the_results": {"notes": ["Miller's ratio is the powder's d over the cube of the mean linear susceptibility. The run bounds its own numerical error at 0.01 pm/V in an entry of d."]}, "run_times": {"this_property": ["r²SCAN DFPT Raman tensors and χ⁽²⁾ with their ground state (4 atoms, 6×6×6 k-mesh, further k-points of its own for the field's response): 45 s on 16 vCPUs (Intel Xeon)."]}}